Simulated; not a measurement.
{"property": "capture of carriers at a defect's level", "host": "4H-SiC", "formula": "SiC", "space_group": "P6_3mc", "defect": "Ga on a site of Si next to an interstitial F", "symbol": "Ga_Si–F_i", "level": "(-1/-2)", "lies_on": "the quasi-cubic site of Si", "method": "Every value is calculated by DFT, and not measured, in our plane-wave PAW DFT code. Each is under its method's name: the screened hybrid HSE06; DD-r²SCAN, which is r²SCAN with a share of 1/ε∞ = 0.151 of unscreened exact exchange; the middle-range hybrid HISS; or plain r²SCAN, whose gap is too narrow. The cell has 160 sites, on r²SCAN's lattice, with a shifted 2×2×2 k-mesh and smooth cutoffs centred on 510 eV (HSE06 and HISS) and 570 eV (DD-r²SCAN and r²SCAN). Each charge's start came from a search of many sites, shapes and spins in r²SCAN and HSE06, on an earlier build. HSE06 relaxed those starts. To find two states that a downhill path joins, one charge's structure is then given the other charge and relaxed. Each method relaxed both states at those spins, and followed each along the line through the minima, with closed shells kept unpolarised. Lower electronic states were searched for at both minima's structures, and not at the other points. The points take a looser SCF tolerance than the default, which moved a test's energy by under 0.2 meV. Where the carrier leaves its orbital on the defect, the difference of the two curves is extended as a straight line. Levels have Kumagai and Oba's correction (Phys. Rev. B 89, 195205), and count from that method's own band edges. The ions beyond the cell are added, as a second vibration that a point charge displaces, to the relaxation energies, Huang–Rhys factors, light, barriers and cross-sections. Cross-sections follow Alkauskas, Yan and Van de Walle (Phys. Rev. B 90, 075202), on each method's anharmonic curves. All take HSE06's electron–phonon coupling with the bands within 26 meV of the edge, uncorrected for the cell's charge, and a point charge's Sommerfeld factor at HSE06's harmonic mean mass. That analysis is by our own code. There is no spin–orbit coupling, dispersion term, vibrational entropy or narrowing of the gap by vibrations.", "lab_check": {"result": "This kind missed most of the marks that were set before it was compared with measurements. Only its levels passed. The figures are HSE06's, mostly for Si, Ge and GaN, and no gate oxide or silicon nitride was checked.", "levels": "Passed in HSE06 and DD-r²SCAN, and missed in the other two. 55 of 57 were found, and missed by 0.13 eV on average (10% of the gap), and by up to 0.67. DD-r²SCAN's missed by 0.13, HISS's by 0.18 and r²SCAN's by 0.28. Differences within a host missed by 0.14 eV, which is 90% of their mean size, though those over 0.2 eV had the right sign in 93% of pairs. The only three in oxides (Ga₂O₃ and ZnO) were all about 0.4 eV too shallow (34 to 71% of their depth). HSE06's gaps of GaN and AlN are 8% too narrow, and the other hybrids' 5 to 16% too wide. Oxides' gaps may be further off.", "relaxation_energies": "Missed. 20 were too large by 0.17 eV on average (53% of the measured mean), as an offset and not a factor, and the other hybrids' were larger still. In GaN about 0.07 eV of that comes from how the measured ones are defined. Changes within a host were good to 28%, and those over 0.1 eV had the right sign in 96% of pairs. Ten phonon energies were 37% too low, largely as they leave out the ions beyond the cell.", "light": "Missed. All 16 energies were too low, by 0.45 eV on average (17%; DD-r²SCAN's missed by 12% and HISS's by 11%) and by up to 1.3 in ZnO, though changes over 0.2 eV within a host all had the right sign. Ten widths in GaN were within 11% on average, but their order was unreliable.", "cross_sections": "Missed badly. 30 of 44 got a value. The 16 that release under three times their relaxation energy were off by a median factor of 10, and by up to 10⁵. The other 14 were off by a median factor of about 6,000, and by up to 10¹⁰ or more, nearly all too low, as were all 7 at attractive centres.", "barriers": "Missed. The cross-sections' own had a value for only 11, which missed by 0.02 eV on average, or as much as their size. Of the 16 classical barriers on the curves, 8 were under 0.1 eV, and the rest were 0.12 to 2.3 eV. So a high barrier or a small cross-section here doesn't show that the real capture is slow."}, "known_error": "A random sample, of 69 levels of 25 defects, was repeated in HSE06 in a cell about twice as large, at one k-point. In gaps over 2 eV the levels moved by 0.3% of the gap on average, the relaxation energies by 1.5% of their mean and the barriers by 5% of theirs. In narrower gaps those were 1.3%, 7% and 27%, the last mostly in a few cases. Cross-sections typically moved under twofold, but at worst by over 10⁵ (in Ge). By the later, fuller set of those repeats, about one in nine distances between the minima, and one in seven Huang–Rhys factors, moved by 10% or more. Searching 26 crossings in all coordinates changed their barriers by about 20% of their mean, and lowered 5 by over 0.1 eV. In a small cell, VASP's HSE06 repeated 172 sums of the two relaxation energies to 0.3% of their mean in the wider gaps, and to 0.5% in the narrower. In one more it ended in another electronic state, and was 55% higher. A barrier that rests on an extended curve is rough. Searching 61 defects again, with three times the random moves, found a lower state at 7 of their 183 stable charges (4%).", "definitions": "Q is the mass-weighted distance along the straight line from the higher charge's minimum (x = 0) to the lower's (x = 1). A charge's relaxation energy is its energy at the other's structure above its own minimum. Its phonon energy is from the cell's curvature along Q about that minimum, and its Huang–Rhys factor counts the phonons in its relaxation. A barrier on the curves is the least classical energy at which the two states meet, with the carrier at its band's edge. Tunnelling or a crossing off the line can make a real activation energy far lower, and a repulsive centre's field adds to it. Marcus's is (released − λ)²/4λ, for the mean relaxation energy λ, where the two are within twofold. A capture is inverted if it releases more than the final charge's relaxation energy. Light's energies are vertical ones, between the level and that band's edge. They're given where they lie in the gap and both charges keep the carrier on the defect, and don't show that it glows. A width is at half height, for a Gaussian. It takes one vibration along the line for all those in the cell, and so is narrower than they would give wherever soft and stiff ones both take part. A cross-section is for direct capture by many phonons alone, into one final structure, and is the coefficient over √(3kT/m), with the density-of-states mass. It leaves out capture through excited or hydrogen-like states, other vibrations, Auger capture and light, so a real one can be far larger. The carrier is taken to be in its band, though many oxides trap holes by themselves. A host's atom between the sites, with an empty site beside it, has sometimes just swung aside by about 1 Å, with its bonds whole. A small v is a vacancy.", "notes_with_values_in_HSE06_unless_they_name_another_method": ["Some of these results are doubtful; see the notes after them."], "band_gap_eV": {"HSE06": 3.14, "DD-r²SCAN": 3.5, "HISS": 3.68, "r²SCAN": 2.61}, "level_above_valence_band_eV": {"HSE06": 0.72, "DD-r²SCAN": 0.87, "HISS": 0.95, "r²SCAN": 0.51}, "distance_between_the_minima_u½Å": {"HSE06": 1.21, "DD-r²SCAN": 1.29, "HISS": 1.65, "r²SCAN": 0.37}, "longest_move_of_an_atom_Å": {"HSE06": 0.11, "DD-r²SCAN": 0.12, "HISS": 0.16, "r²SCAN": 0.02}, "part_of_each_relaxation_energy_from_ions_beyond_the_cell_eV": 0.09, "states": [{"charge": -1, "net_spin_μB": 1, "structure_in_HSE06": "One Ga lies on a 4-fold site of Si, with 4 C at 1.97 to 2.24 Å. One F lies between the sites, with 3 Si at 1.86 to 1.92 Å and 6 C at 2.26 to 2.33 Å. Those two atoms are 2.59 Å apart.", "relaxation_is_a_rough_one_from_an_extended_curve_in": "r²SCAN", "relaxation_energy_eV": {"HSE06": 0.26, "DD-r²SCAN": 0.28, "HISS": 0.46, "r²SCAN": 0.13}, "phonon_energy_meV": {"HSE06": 35, "DD-r²SCAN": 35, "HISS": 35, "r²SCAN": 50}, "Huang_Rhys_factor": {"HSE06": 5.7, "DD-r²SCAN": 6.2, "HISS": 11.0, "r²SCAN": 1.6}}, {"charge": -2, "net_spin_μB": 0, "structure_in_HSE06": "One Ga lies on a 4-fold site of Si, with 4 C at 2.01 to 2.02 Å and 1 F at 2.59 Å. One F lies between the sites, with 3 Si at 1.86 to 1.87 Å and 6 C at 2.26 to 2.30 Å. Those two atoms are 2.59 Å apart.", "relaxation_energy_eV": {"HSE06": 0.51, "DD-r²SCAN": 0.56, "HISS": 0.78, "r²SCAN": 0.15}, "phonon_energy_meV": {"HSE06": 53, "DD-r²SCAN": 53, "HISS": 52, "r²SCAN": 64}, "Huang_Rhys_factor": {"HSE06": 8.8, "DD-r²SCAN": 9.7, "HISS": 14.0, "r²SCAN": 1.8}}], "electron_capture": {"reaction": "Ga_Si–F_i(-1) + e⁻ → Ga_Si–F_i(-2)", "centre": "repulsive", "energy_released_eV": {"HSE06": 2.42, "DD-r²SCAN": 2.64, "HISS": 2.73, "r²SCAN": 2.1}, "barrier_on_the_curves_eV": {"r²SCAN": "over 2.5"}, "Marcus's_barrier_eV": {"HSE06": "over 2.5", "DD-r²SCAN": "over 2.5", "HISS": 1.79, "r²SCAN": "over 2.5"}, "emitted_light_eV": {"HSE06": 1.9, "DD-r²SCAN": 2.07, "HISS": 1.95, "r²SCAN": 1.95}, "its_width_at_0_K_eV": {"HSE06": 0.45, "DD-r²SCAN": 0.46, "HISS": 0.5, "r²SCAN": 0.3}, "absorbed_light_that_frees_the_carrier_eV": {"HSE06": 2.68, "DD-r²SCAN": 2.92, "HISS": 3.19}, "doubts_on_the_cross_section": "In HSE06 the capture releases over three times its relaxation energy, where one vibration gives far too little, and other routes usually take over.", "direct_multiphonon_cross_section_at_300_K_cm²": {"HSE06": "under 1e-24", "DD-r²SCAN": "under 1e-24", "HISS": "under 1e-24", "r²SCAN": "under 1e-24"}, "in_HSE06": {"coupling_eV_per_u½Å": 0.019, "coupling_taken_at": "Ga_Si–F_i(-1)", "Sommerfeld_factor_at_300_K": 0.014}}, "hole_capture": {"reaction": "Ga_Si–F_i(-2) + h⁺ → Ga_Si–F_i(-1)", "centre": "attractive", "energy_released_eV": {"HSE06": 0.72, "DD-r²SCAN": 0.87, "HISS": 0.95, "r²SCAN": 0.51}, "barrier_rests_on_an_extended_curve_in": "HSE06, DD-r²SCAN, HISS and r²SCAN", "barrier_on_the_curves_eV": {"HSE06": "0.1 to 0.4, by where the extension begins", "DD-r²SCAN": "0.4 to 0.7, by where the extension begins", "HISS": "0.1 to 0.4, by where the extension begins"}, "Marcus's_barrier_eV": {"HSE06": 0.07, "DD-r²SCAN": 0.12, "HISS": 0.04, "r²SCAN": 0.23}, "emitted_light_eV": {"HSE06": 0.46, "DD-r²SCAN": 0.58, "HISS": 0.49}, "its_width_at_0_K_eV": {"DD-r²SCAN": 0.26}, "absorbed_light_that_frees_the_carrier_eV": {"HSE06": 1.24, "DD-r²SCAN": 1.43, "HISS": 1.73, "r²SCAN": 0.66}, "doubts_on_the_cross_section": "An attractive centre often captures much faster through its hydrogen-like states. A value over 2.6e-14 cm² passes what s-wave scattering allows at 300 K, so it only shows that the capture is very fast.", "direct_multiphonon_cross_section_at_300_K_cm²": {"r²SCAN": 4.9e-14}, "in_HSE06": {"coupling_eV_per_u½Å": 0.16, "coupling_taken_at": "Ga_Si–F_i(-1)", "Sommerfeld_factor_at_300_K": 27.0}}, "agreement_between_methods": {"the_level_lies": {"in the gap's lower half": "HSE06, DD-r²SCAN, HISS and r²SCAN"}, "the_electron's_capture_is": {"inverted": "HSE06, DD-r²SCAN, HISS and r²SCAN"}, "the_hole's_capture_is": {"inverted": "HSE06, DD-r²SCAN, HISS and r²SCAN"}, "range_of_λ_among_the_hybrids_as_percent_of_its_mean": 49}, "atoms_in_HSE06": {"orbital_that_takes_the_carrier": "By Löwdin's projections at x = 0.5 and one k-point, which can make like atoms differ, it has 31% on C4 (mostly p), 8% on Ga1 (mostly p) and 7% on C9 (mostly p), and 9% on the half of the atoms that is furthest from the defect.", "bonds_and_near_distances_that_change_most_Å_from_-1_to_-2": ["C4–Ga1 2.240 → 2.024", "Si3–F1 1.916 → 1.857", "C1–Ga1 1.971 → 2.006", "C2–Ga1 1.975 → 2.009", "C3–Ga1 1.990 → 2.024", "C2–Si4 1.868 → 1.840"], "columns": "atom | place at x = 0, in Å from the defect's middle | move to x = 1, in Å | moments at x = 0 and 1, in μB | Bader charges likewise", "nearest_atoms": ["Ga1 | 0.74 0.50 0.94 | 0.01 -0.11 -0.03 | 0.08 0.00 | 1.32 1.34", "F1 | -0.74 -0.50 -0.94 | -0.05 0.00 -0.04 | 0.01 0.00 | -0.99 -1.00", "Si1 | 0.72 -1.39 -1.65 | 0.01 0.01 0.04 | 0.02 0.00 | 2.88 2.88", "Si2 | -0.80 1.26 -1.62 | 0.00 0.00 0.01 | 0.00 0.00 | 2.88 2.88", "Si3 | -2.30 -1.38 -1.62 | 0.01 0.01 0.00 | 0.00 0.00 | 2.87 2.87", "C1 | 0.75 0.37 2.91 | 0.00 0.02 0.01 | 0.03 0.00 | -2.62 -2.67", "C2 | 2.39 1.31 0.22 | 0.00 0.02 0.01 | 0.04 0.00 | -2.60 -2.66", "C3 | -0.90 1.41 0.27 | 0.01 -0.01 0.00 | 0.03 0.00 | -2.55 -2.60", "C4 | 0.81 -1.63 0.24 | 0.00 0.10 0.03 | 0.36 0.00 | -2.28 -2.60", "C5 | -2.39 -1.42 0.32 | 0.01 0.00 0.00 | 0.01 0.00 | -2.79 -2.79", "C6 | 0.83 0.44 -2.32 | 0.00 0.00 0.01 | 0.02 0.00 | -2.79 -2.81", "C7 | -0.80 -2.36 -2.33 | 0.01 0.00 0.00 | 0.01 0.00 | -2.82 -2.83", "C8 | -2.39 0.42 -2.31 | -0.01 0.01 -0.01 | 0.00 0.00 | -2.83 -2.83", "Si4 | 2.30 3.06 0.89 | 0.00 -0.01 0.00 | 0.01 0.00 | 2.86 2.87", "C9 | 2.30 -4.06 0.27 | 0.01 -0.01 0.01 | 0.07 0.00 | -2.80 -2.87"]}, "curves_in_HSE06": {"columns": "x | Q in u½Å | the cell's energy in eV above its own minimum, of Ga_Si–F_i(-1) | of Ga_Si–F_i(-2). Brackets mark a point that the curve leaves out, as one charge's electrons are changing their state there or before it, and a dash one that wasn't obtained.", "points": ["-3.29 | -3.99 | 2.591 | (5.597)", "-2.42 | -2.93 | 1.397 | 3.849", "-1.60 | -1.94 | 0.606 | 2.408", "-0.82 | -0.99 | 0.156 | 1.281", "0.00 | 0.00 | 0.000 | 0.426", "0.25 | 0.30 | 0.013 | 0.248", "0.50 | 0.61 | 0.051 | 0.114", "0.75 | 0.91 | 0.108 | 0.030", "1.55 | 1.88 | (0.359) | 0.163", "2.03 | 2.46 | – | 0.637", "2.48 | 3.00 | – | 1.443", "2.90 | 3.52 | – | 2.653"]}, "host_crystal": {"primitive_cell_Å": ["3.0779 0.0000 0.0000", "-1.5390 2.6655 0.0000", "0.0000 0.0000 10.0772"], "supercell_matrix": [[0, 4, 0], [2, -1, -1], [-5, -2, 0]], "nearest_image_Å": 12.3, "means_over_directions_in_r²SCAN": {"optical_permittivity": 6.64, "static_permittivity": 10.0, "mean_longitudinal_optical_phonon_meV": 121}, "masses_of_one_band_and_valley_in_HSE06": {"electron": {"density_of_states": 0.35, "harmonic_mean": 0.34}, "hole": {"density_of_states": 1.6, "harmonic_mean": 0.68}}}, "notes_on_the_results": {"notes_with_values_in_HSE06_unless_they_name_another_method": ["This Ga_Si–F_i(-1) lies 0.12 eV above the lowest that was found at that charge, which lies on the hexagonal site of Si. The level between the two charges' lowest states, which needs a change of site, is at 0.84 eV from the valence band's edge.", "Ga_Si–F_i(-1) is never the lowest charge (a negative U), by at least 0.53 eV: 0 and -2 are equal at 1.37 eV from the valence band's edge, though their lowest states and its own aren't all on one kind of site.", "In the search for starts this pair at -2 lay above its separated parts at every Fermi level, so there it isn't bound, and would last only while they can't move.", "In HSE06 and HISS the range of the hole's barrier includes an extension from a point at which two orbitals seem to mix, which tends to be too high.", "In HSE06 and HISS the carrier changes its orbital on the defect between the minima. The curves keep to one orbital, so barriers beyond that change are less sure."]}, "run_times": ["HSE06 relaxation and search for lower electronic states in our DFT code, 4 runs (161 atoms): 24 to 42 s each on one H100.", "HSE06 in our DFT code: both charges' relaxations, the points of both curves, and the searches for lower electronic states (161 atoms): 217 s on one H100.", "HSE06 relaxation of the perfect supercell, and band edges in the primitive cell, in our DFT code (160 atoms): 17 s on one H200.", "HSE06 electron–phonon couplings with the band edges in our DFT code (161 atoms): 179 s on one H100.", "DD-r²SCAN in our DFT code: both charges' relaxations, the points of both curves, and the searches for lower electronic states (161 atoms): 301 s on one H100.", "DD-r²SCAN relaxation of the perfect supercell, and band edges in the primitive cell, in our DFT code (160 atoms): 17 s on one H200.", "HISS in our DFT code: both charges' relaxations, the points of both curves, and the searches for lower electronic states (161 atoms): 451 s on one H100.", "HISS relaxation of the perfect supercell, and band edges in the primitive cell, in our DFT code (160 atoms): 24 s on one H200.", "r²SCAN in our DFT code: both charges' relaxations, the points of both curves, and the searches for lower electronic states (161 atoms): 1,871 s on 32 vCPUs (Intel Xeon Platinum 8375C).", "r²SCAN relaxation of the perfect supercell, and band edges in the primitive cell, in our DFT code (160 atoms): 28 s on 32 vCPUs (AMD EPYC)."]}